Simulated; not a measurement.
{"material": "Al0.67Sc0.33N with Gd on 4.17% of the cation sites, stress-free", "series": ["Wurtzites with 2 Gd on cation sites, in a cell of 48 formula units, stress-free: the host changes", "Al0.67Sc0.33N with 2 X on cation sites, in a cell of 48 formula units, stress-free: the element X changes", "Al0.67Sc0.33N with n Gd on cation sites, in a cell of 48 formula units, stress-free: the number n changes"], "method": "Plane-wave PAW DFT in our DFT code, with static nuclei, in a neutral periodic cell of 48 formula units, Al30Sc16Gd2N48. Structures were searched with the learned potential PET-MAD, which also proposed the steps, and relaxed on r²SCAN+rVV10's forces at the k-point (¼, ¼, ¼). Values in r²SCAN, PBEsol and LDA are each relaxed again in that functional, on its own lattice, and HSE06's are single points on the r²SCAN+rVV10 structures. Energies, gaps and charges are taken on four k-points that include Γ, after a search for lower electronic states, which also tries spin in the main method, and in the others if the gap is narrow. A gap is between the last filled and the first empty level there, a defect's included. The smooth cutoff is centred at 570 eV, or 510 eV in HSE06. The cell's size and c/a are free, and it keeps its hexagonal shape. The cations are in one fixed quasi-random arrangement. The 4f shell of Gd is held in the core. VASP 6.6.1 repeated the r²SCAN+rVV10 points at (¼, ¼, ¼) and 600 eV. Coordinations are Hoppe's effective ones, with their weighted bond lengths. The dopants' and vacancies' sites aren't searched again in the reversed state, so it can differ in energy. Uniform reversal is a climbing elastic band on which the columns of atoms along c are held in step. The atoms are otherwise free. A barrier is its top over the starting state. That top wasn't tested for a second unstable direction, so a lower way may lie beside it. The polarisation is half the charge that a reversal moves along c, by Berry phases. Those phases, and the images' and the reversed state's energies, are at (¼, ¼, ¼). The steepest slope is the field along c at which the band's own path would run downhill throughout. Nothing is relaxed in a field, so it only estimates the intrinsic coercive field. Real films switch by nuclei and moving walls, at lower fields. The free path holds no atoms, and its barrier depends on the cell's size. It was searched with PET-MAD, on which its way between the saddles rests. The other methods have only the saddle that is highest in the main one.", "known_errors": ["The checks against measurements give mean differences, for r²SCAN+rVV10 unless another method is named. Our marks were set beforehand. A value's is in brackets, and changes between compositions or stresses have to be within 50% of their size, with 80% going the right way.", "The polarisation, against the remanent one of AlScN, AlBN, AlYN, AlGdN, GaScN and ZnMgO films: 7% off on 15 values (mark 10%); the changes are 37% off; 6 of 6 go the right way. This met our marks.", "The steepest slope of a uniform reversal's energy against its polarisation, in stress-free cells, against alloy films' coercive fields: 4.0 times as large on 9 values (mark 50%). This missed our marks. In clamped AlScN it's 6 times. Films switch by nuclei and moving walls.", "That slope's relative changes, against those of coercive fields: the changes are 39% off; 12 of 14 go the right way. This met our marks.", "Barriers have no measured values. Other dopants weren't checked, nor the effects of vacancies.", "VASP's r²SCAN+rVV10 differs by 1% on 6 barriers (of 228 meV per formula unit on average).", "In undoped crystals, on 24 barriers (of 409 meV per formula unit on average), the differences from the RPA are 3% for r²SCAN+rVV10, 4% for r²SCAN, 8% for PBEsol, 4% for LDA and 2% for HSE06.", "The free path is searched twice, the second time harder, and the lower sound one is kept. ", "Our DFT code warns that the Berry phases' mesh is coarse, but 2×2×4 k-points changed 7 polarisations by 0.2% at most.", "Another quasi-random arrangement of the dopants changed 12 uniform barriers by 4% on average, and 19 meV per formula unit at most."], "starting_state": {"r²SCAN+rVV10": {"a_A": 3.296, "c_A": 5.011, "c_over_a": 1.52, "mean_u": 0.3975, "least_and_most_buckling_of_a_column_A": [0.23, 0.63], "volume_per_cation_site_A3": 23.57, "by_element": {"Al": {"coordination": 4.0, "bond_A": 1.911, "bader_charge_e": 2.49}, "Sc": {"coordination": 4.0, "bond_A": 2.08, "bader_charge_e": 1.88}, "Gd": {"coordination": 4.1, "bond_A": 2.244, "bader_charge_e": 1.86}, "N": {"coordination": 3.7, "bond_A": 1.957, "bader_charge_e": -2.26}}}, "gap_eV": {"r²SCAN+rVV10": 3.58, "HSE06": 4.43}}, "uniform_reversal": {"by the layered hexagonal structure": {"motion": "Each buckled layer flattens, and buckles the other way.", "barrier_meV_per_formula_unit": {"r²SCAN+rVV10": 98.3, "r²SCAN": 107.8, "PBEsol": 65.6, "LDA": 59.9, "HSE06": 96.6, "r²SCAN+rVV10 in VASP": 96.1}, "polarisation_uC_per_cm2": {"r²SCAN+rVV10": 106.3, "r²SCAN": 107.2, "PBEsol": 104.1, "LDA": 104.0}, "steepest_slope_as_a_field_there_and_back_MV_per_cm": {"r²SCAN+rVV10": [13.0, 13.8], "r²SCAN": [13.9, 14.9], "PBEsol": [9.3, 10.0], "LDA": [8.8, 9.5]}, "reversed_state's_energy_meV_per_formula_unit": {"r²SCAN+rVV10": 2.2, "r²SCAN": 1.9, "PBEsol": 2.5}, "r²SCAN+rVV10": {"anions'_mean_travel_against_the_cations_A": 1.034, "effective_charge_of_an_anion_over_that_travel_e": -3.02, "images": {"charge_switched_uC_per_cm2": [0.0, 7.2, 17.4, 32.2, 53.6, 83.9, 128.8, 148.8, 168.5, 184.8, 196.7, 205.6, 212.5], "energy_meV_per_formula_unit": [0.0, 5.7, 23.2, 51.0, 79.8, 94.6, 97.5, 93.0, 75.3, 48.7, 24.5, 8.2, 2.2], "largest_force_left_eV_per_A": 0.07}}, "top": {"r²SCAN+rVV10": {"a_A": 3.445, "c_A": 4.391, "c_over_a": 1.275, "mean_u": 0.5204, "least_and_most_buckling_of_a_column_A": [-0.11, -0.05], "volume_per_cation_site_A3": 22.57, "by_element": {"Al": {"coordination": 4.3, "bond_A": 1.967, "bader_charge_e": 2.5}, "Sc": {"coordination": 4.7, "bond_A": 2.115, "bader_charge_e": 1.88}, "Gd": {"coordination": 4.9, "bond_A": 2.246, "bader_charge_e": 1.85}, "N": {"coordination": 4.3, "bond_A": 2.015, "bader_charge_e": -2.27}}}, "gap_eV": {"r²SCAN+rVV10": 1.73, "HSE06": 2.53}}}}, "lowest_free_path_found": {"search": "PET-MAD relaxed 10 paths, towards 1 reversed state. The one that was kept, by its r²SCAN+rVV10 top, began as the route by the layered hexagonal structure, taken by single columns. It has 18 high summits in PET-MAD, of which r²SCAN+rVV10 refined 1.", "barrier_meV_per_formula_unit": {"r²SCAN+rVV10": 63.8, "r²SCAN": 61.9, "PBEsol": 59.9, "LDA": 59.9, "HSE06": 60.6, "r²SCAN+rVV10 in VASP": 63.8}, "r²SCAN+rVV10": {"barrier_eV_per_cell": 3.06, "barrier_over_the_lowest_uniform_one": 0.65, "columns_at_the_top": {"under a fifth of the way": 11, "on their way": 3, "over four fifths of the way": 10}}, "top": {"r²SCAN+rVV10": {"a_A": 3.324, "c_A": 4.968, "c_over_a": 1.494, "mean_u": 0.4945, "least_and_most_buckling_of_a_column_A": [-0.59, 0.61], "volume_per_cation_site_A3": 23.77, "by_element": {"Al": {"coordination": 3.9, "bond_A": 1.904, "bader_charge_e": 2.49}, "Sc": {"coordination": 4.0, "bond_A": 2.094, "bader_charge_e": 1.89}, "Gd": {"coordination": 4.2, "bond_A": 2.248, "bader_charge_e": 1.86}, "N": {"coordination": 3.7, "bond_A": 1.954, "bader_charge_e": -2.26}}}, "gap_eV": {"r²SCAN+rVV10": 2.86, "HSE06": 3.69}}}, "changes": {"from": "AlN with Sc on 33.3% of the cation sites, stress-free", "the barrier to uniform reversal by the layered hexagonal structure, in meV per formula unit": {"r²SCAN+rVV10": 16.5, "r²SCAN": 16.6, "PBEsol": 12.9, "LDA": 13.9, "HSE06": 16.3, "methods_agree_on_the_sign": "yes"}, "the barrier on the lowest free path found, in meV per formula unit": {"r²SCAN+rVV10": 3.8, "r²SCAN": 3.8, "PBEsol": 3.0, "HSE06": 3.7, "methods_agree_on_the_sign": "yes"}, "the polarisation that reverses by the layered hexagonal structure, in μC/cm²": {"r²SCAN+rVV10": -4.2, "r²SCAN": -4.1, "PBEsol": -4.3, "LDA": -4.6, "methods_agree_on_the_sign": "yes"}}, "r²SCAN+rVV10_structure_at_the_top_by_the_layered_hexagonal_structure": {"cell_A": [[10.335, 0.0, 0.0], [0.0, 11.934, 0.0], [0.0, 0.0, 8.782]], "fractional_positions": {"Al": "0.9994 0.0089 0.9668; 0.1605 0.2465 0.9644; 0.0002 0.1594 0.2231; 0.9958 0.0049 0.4705; 0.1591 0.2451 0.4730; 0.9958 0.1617 0.7147; 0.1619 0.4128 0.7134; 0.1646 0.9298 0.2211; 0.9962 0.4941 0.4662; 0.9990 0.6691 0.7137; 0.1620 0.9254 0.7157; 0.3313 0.1678 0.2183; 0.5003 0.4134 0.2194; 0.5054 0.2489 0.4643; 0.3347 0.4948 0.9675; 0.5043 0.7475 0.9610; 0.5033 0.9191 0.2227; 0.5067 0.7544 0.4765; 0.5056 0.9166 0.7152; 0.8341 0.2388 0.9740; 0.6679 0.1601 0.2295; 0.6693 0.9976 0.4667; 0.8326 0.2382 0.4635; 0.6692 0.1562 0.7099; 0.6595 0.5045 0.9784; 0.8351 0.9274 0.2253; 0.6648 0.5008 0.4596; 0.8278 0.7577 0.4772; 0.6679 0.6734 0.7120; 0.8362 0.9241 0.7113", "Sc": "0.1695 0.4021 0.2229; 0.0032 0.4949 0.9683; 0.1688 0.7608 0.9646; 0.1676 0.7603 0.4755; 0.3343 0.9993 0.9713; 0.5069 0.2504 0.9798; 0.3382 0.0040 0.4691; 0.3325 0.1725 0.7211; 0.5044 0.4156 0.7220; 0.3423 0.6693 0.2198; 0.3343 0.4931 0.4716; 0.3390 0.6660 0.7217; 0.6697 0.9986 0.9723; 0.8245 0.4027 0.2208; 0.8286 0.7588 0.9590; 0.6623 0.6728 0.2268", "Gd": "0.9971 0.6728 0.2247; 0.8280 0.4092 0.7189", "N": "0.9990 0.0015 0.2336; 0.1636 0.2301 0.2350; 0.9971 0.1649 0.4793; 0.1532 0.4067 0.4818; 0.0002 0.0025 0.7265; 0.1482 0.2519 0.7264; 0.9997 0.1686 0.9815; 0.1767 0.4067 0.9751; 0.9980 0.4876 0.2327; 0.1802 0.7723 0.2294; 0.9879 0.6625 0.4927; 0.1562 0.9322 0.4806; 0.0145 0.5072 0.7227; 0.1601 0.7622 0.7245; 0.9988 0.6688 0.9633; 0.1546 0.9317 0.9802; 0.3381 0.0048 0.2284; 0.5011 0.2472 0.2344; 0.3341 0.1813 0.4771; 0.5137 0.4092 0.4754; 0.3360 0.9927 0.7267; 0.5178 0.2412 0.7275; 0.3235 0.1743 0.9819; 0.5001 0.4247 0.9852; 0.3416 0.4915 0.2290; 0.5010 0.7651 0.2381; 0.3455 0.6709 0.4809; 0.5131 0.9141 0.4807; 0.3229 0.4893 0.7302; 0.5132 0.7584 0.7243; 0.3449 0.6605 0.9736; 0.5014 0.9031 0.9813; 0.6660 0.9996 0.2365; 0.8347 0.2284 0.2350; 0.6656 0.1615 0.4714; 0.8280 0.4104 0.4669; 0.6676 0.9974 0.7221; 0.8307 0.2215 0.7278; 0.6771 0.1667 0.9913; 0.8196 0.4052 0.9850; 0.6541 0.4970 0.2293; 0.8213 0.7734 0.2409; 0.6677 0.6665 0.4824; 0.8350 0.9237 0.4821; 0.6575 0.5201 0.7333; 0.8311 0.7586 0.7157; 0.6592 0.6648 0.9768; 0.8471 0.9284 0.9794"}}, "run_times": ["one route's r²SCAN+rVV10 relaxations and elastic bands in our DFT code, with starts and steps from PET-MAD (96 atoms): 967 s on 8 vCPUs (AMD EPYC).", "a search for paths with PET-MAD, and its r²SCAN+rVV10 saddles in our DFT code, 2 runs (96 atoms): 2,193 to 5,396 s each on 16 vCPUs (AMD EPYC, Intel Xeon).", "r²SCAN+rVV10 single points in our DFT code, with a search for lower electronic states and Bader charges (96 atoms): 291 s on 16 vCPUs (AMD EPYC).", "the phases, bands and saddle relaxed again in r²SCAN, in our DFT code, with steps from PET-MAD (96 atoms): 601 s on 8 vCPUs (AMD EPYC).", "r²SCAN single points in our DFT code, with a search for lower electronic states (96 atoms): 129 s on 16 vCPUs (AMD EPYC).", "the phases, bands and saddle relaxed again in PBEsol, in our DFT code, with steps from PET-MAD (96 atoms): 479 s on 8 vCPUs (AMD EPYC).", "PBEsol single points in our DFT code, with a search for lower electronic states (96 atoms): 92 s on 16 vCPUs (AMD EPYC).", "the phases, bands and saddle relaxed again in LDA, in our DFT code, with steps from PET-MAD (96 atoms): 287 s on 8 vCPUs (AMD EPYC).", "LDA single points in our DFT code, with a search for lower electronic states (96 atoms): 87 s on 16 vCPUs (AMD EPYC).", "HSE06 single points in our DFT code, with a search for lower electronic states (96 atoms): 58 s on one H200.", "r²SCAN+rVV10 single points in our DFT code, with a search for lower electronic states and Berry phases (96 atoms): 264 s on 16 vCPUs (AMD EPYC).", "r²SCAN single points in our DFT code, with a search for lower electronic states and Berry phases (96 atoms): 182 s on 16 vCPUs (AMD EPYC).", "PBEsol single points in our DFT code, with a search for lower electronic states and Berry phases (96 atoms): 127 s on 16 vCPUs (AMD EPYC).", "LDA single points in our DFT code, with a search for lower electronic states and Berry phases (96 atoms): 147 s on 16 vCPUs (AMD EPYC)."]}